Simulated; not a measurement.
{"series": "on amorphous SiO₂ with 4.1 OH per nm²: first SiL₄ binds at O–H and loses L as HL; and in this step the grafted group loses L as HL to another O–H", "what_changes": "the ligand L", "about": "These values are gathered from the members' own records, and the series may have further members that aren't given here. A pair of members is compared in the methods that have both. The methods disagree on it if two put it in opposite orders, each by more than any stated margin, and it's otherwise too close to tell if one is within that margin. Signs are counted likewise. A percentage is null where the mean size is within the margin. Agreement between methods doesn't show that they're right.", "quantities": [{"quantity": "the barrier from the lowest earlier minimum on the surface to the saddle, in eV", "methods_and_checks": [{"for": ["NCO", "NMe₂"], "about": "Plane-wave PAW DFT on slabs in VASP 6.6.1, with no zero-point terms. A learned potential proposed the structures, r²SCAN+rVV10 converged them, and any other method is a single point on those. This sort of step missed our check against measurements. Against 4 measured apparent activation energies, of silanes with silica's OH and of water with Al–CH₃, with zero-point terms added, r²SCAN+rVV10 was off by 0.27 eV on average (31% of their mean size), and too low in 2. On the same structures the error was 0.26 eV (30%) in HSE06-D3(BJ), 0.28 eV (33%) in rev-vdW-DF2, 0.48 eV (56%) in RPBE. Of 5 differences over 0.3 eV between those cases, r²SCAN+rVV10 had the right sign in 3, and was off by 0.45 eV (55%) on average. One reference was measured in supercritical CO₂, and one is our slope through two measured rates. No barrier of a metal precursor, or on a nitride, was checked. As a rough test of energies, one molecule's ligand exchanges in r²SCAN+rVV10 released this share of a whole cycle's measured heat, which includes the film's condensation: 72% for Al₂O₃. These checks, and any counts of repeated searches, are from calculations in our DFT code, another code. On our DFT code's structures for 81 cases, VASP's barriers and energies differed from that code's by a mean 0.016 eV in r²SCAN+rVV10 (1.4% of their mean size), by 0.009 eV or less in HSE06-D3(BJ) and RPBE (under 1%), and by 0.031 eV in rev-vdW-DF2 (3%). In the 38 quickest of 64 cases that were repeated whole, r²SCAN+rVV10's values differed by a median 0.013 eV (1%). But three of those searches ended with another path or site, and had values up to fourfold, or 1.5 eV, apart. RPBE has no dispersion term, so can put a state that dispersion binds, as it does a large adsorbed molecule, far too high. The methods' agreement is therefore also counted without it."}, {"for": ["OMe"], "about": "Plane-wave PAW DFT on slabs in VASP 6.6.1, with no zero-point terms. A learned potential proposed the structures, r²SCAN+rVV10 converged them, and any other method is a single point on those. This sort of step missed our check against measurements. Against 4 measured apparent activation energies, of silanes with silica's OH and of water with Al–CH₃, with zero-point terms added, r²SCAN+rVV10 was off by 0.27 eV on average (31% of their mean size), and too low in 2. On the same structures the error was 0.26 eV (30%) in HSE06-D3(BJ), 0.28 eV (33%) in rev-vdW-DF2, 0.48 eV (56%) in RPBE. Of 5 differences over 0.3 eV between those cases, r²SCAN+rVV10 had the right sign in 3, and was off by 0.45 eV (55%) on average. One reference was measured in supercritical CO₂, and one is our slope through two measured rates. No barrier of a metal precursor, or on a nitride, was checked. As a rough test of energies, one molecule's ligand exchanges in r²SCAN+rVV10 released this share of a whole cycle's measured heat, which includes the film's condensation: 72% for Al₂O₃. These checks, and any counts of repeated searches, are from calculations in our DFT code, another code. On our DFT code's structures for 81 cases, VASP's barriers and energies differed from that code's by a mean 0.016 eV in r²SCAN+rVV10 (1.4% of their mean size), by 0.009 eV or less in HSE06-D3(BJ) and RPBE (under 1%), and by 0.031 eV in rev-vdW-DF2 (3%). In the 38 quickest of 64 cases that were repeated whole, r²SCAN+rVV10's values differed by a median 0.013 eV (1%). But three of those searches ended with another path or site, and had values up to fourfold, or 1.5 eV, apart. RPBE has no dispersion term, so can put a state that dispersion binds, as it does a large adsorbed molecule, far too high. The methods' agreement is therefore also counted without it. A value “on a cluster” is a hybrid's on the slab, corrected to the named method on a cluster that is cut from it, and so isn't independent of that hybrid's."}], "members": [{"member": "NCO", "note": "Its first exchange was kept to paired silanols, and so may be at another site than that exchange's own record has. It lies at whichever site of one amorphous patch its own search chose, so a difference from another member can be that of their sites.", "r²SCAN+rVV10": 1.73, "HSE06-D3(BJ)": 1.88, "rev-vdW-DF2": 1.67, "RPBE": 1.73}, {"member": "NMe₂", "note": "Its own record lists a doubt. Its first exchange was kept to paired silanols, and so may be at another site than that exchange's own record has. It lies at whichever site of one amorphous patch its own search chose, so a difference from another member can be that of their sites.", "r²SCAN+rVV10": 1.32, "HSE06-D3(BJ)": 1.44, "rev-vdW-DF2": 1.28, "RPBE": 1.32}, {"member": "OMe", "note": "Its first exchange was kept to paired silanols, and so may be at another site than that exchange's own record has. It lies at whichever site of one amorphous patch its own search chose, so a difference from another member can be that of their sites.", "r²SCAN+rVV10": 1.12, "CCSD(T) on a cluster": 1.37, "HSE06-D3(BJ)": 1.27, "rev-vdW-DF2": 1.08, "RPBE": 1.54, "ωB97M-V on a cluster": 1.34}], "agreement": {"margin": 0.03, "all methods but RPBE and CCSD(T) on a cluster and ωB97M-V on a cluster": {"on_each_member's_sign": {"agree": 3, "disagree": 0}, "on_each_pair's_order": {"agree": 3, "disagree": 0}}, "all methods": {"on_each_member's_sign": {"agree": 3, "disagree": 0}, "on_each_pair's_order": {"agree": 2, "disagree": 1}}, "HSE06-D3(BJ) against r²SCAN+rVV10": {"on_each_member's_sign": {"agree": 3, "disagree": 0}, "on_each_pair's_order": {"agree": 3, "disagree": 0}, "mean_difference": 0.14, "mean_absolute_difference_as_percent_of_the_mean_size": 10.1, "mean_absolute_difference_in_changes_between_members_as_percent_of_their_mean_size": 4.9}, "rev-vdW-DF2 against r²SCAN+rVV10": {"on_each_member's_sign": {"agree": 3, "disagree": 0}, "on_each_pair's_order": {"agree": 3, "disagree": 0}, "mean_difference": -0.0467, "mean_absolute_difference_as_percent_of_the_mean_size": 3.4, "mean_absolute_difference_in_changes_between_members_as_percent_of_their_mean_size": 3.3}, "RPBE against r²SCAN+rVV10": {"on_each_member's_sign": {"agree": 3, "disagree": 0}, "on_each_pair's_order": {"agree": 2, "disagree": 1}, "mean_difference": 0.14, "mean_absolute_difference_as_percent_of_the_mean_size": 10.1, "mean_absolute_difference_in_changes_between_members_as_percent_of_their_mean_size": 68.9}}}, {"quantity": "the largest rise on the whole way from the reactants to the products, any desorption included, in eV", "methods_and_checks": [{"for": ["NCO", "NMe₂"], "about": "Plane-wave PAW DFT on slabs in VASP 6.6.1, with no zero-point terms. A learned potential proposed the structures, r²SCAN+rVV10 converged them, and any other method is a single point on those. This sort of step missed our check against measurements. Against 4 measured apparent activation energies, of silanes with silica's OH and of water with Al–CH₃, with zero-point terms added, r²SCAN+rVV10 was off by 0.27 eV on average (31% of their mean size), and too low in 2. On the same structures the error was 0.26 eV (30%) in HSE06-D3(BJ), 0.28 eV (33%) in rev-vdW-DF2, 0.48 eV (56%) in RPBE. Of 5 differences over 0.3 eV between those cases, r²SCAN+rVV10 had the right sign in 3, and was off by 0.45 eV (55%) on average. One reference was measured in supercritical CO₂, and one is our slope through two measured rates. No barrier of a metal precursor, or on a nitride, was checked. As a rough test of energies, one molecule's ligand exchanges in r²SCAN+rVV10 released this share of a whole cycle's measured heat, which includes the film's condensation: 72% for Al₂O₃. These checks, and any counts of repeated searches, are from calculations in our DFT code, another code. On our DFT code's structures for 81 cases, VASP's barriers and energies differed from that code's by a mean 0.016 eV in r²SCAN+rVV10 (1.4% of their mean size), by 0.009 eV or less in HSE06-D3(BJ) and RPBE (under 1%), and by 0.031 eV in rev-vdW-DF2 (3%). In the 38 quickest of 64 cases that were repeated whole, r²SCAN+rVV10's values differed by a median 0.013 eV (1%). But three of those searches ended with another path or site, and had values up to fourfold, or 1.5 eV, apart. RPBE has no dispersion term, so can put a state that dispersion binds, as it does a large adsorbed molecule, far too high. The methods' agreement is therefore also counted without it."}, {"for": ["OMe"], "about": "Plane-wave PAW DFT on slabs in VASP 6.6.1, with no zero-point terms. A learned potential proposed the structures, r²SCAN+rVV10 converged them, and any other method is a single point on those. This sort of step missed our check against measurements. Against 4 measured apparent activation energies, of silanes with silica's OH and of water with Al–CH₃, with zero-point terms added, r²SCAN+rVV10 was off by 0.27 eV on average (31% of their mean size), and too low in 2. On the same structures the error was 0.26 eV (30%) in HSE06-D3(BJ), 0.28 eV (33%) in rev-vdW-DF2, 0.48 eV (56%) in RPBE. Of 5 differences over 0.3 eV between those cases, r²SCAN+rVV10 had the right sign in 3, and was off by 0.45 eV (55%) on average. One reference was measured in supercritical CO₂, and one is our slope through two measured rates. No barrier of a metal precursor, or on a nitride, was checked. As a rough test of energies, one molecule's ligand exchanges in r²SCAN+rVV10 released this share of a whole cycle's measured heat, which includes the film's condensation: 72% for Al₂O₃. These checks, and any counts of repeated searches, are from calculations in our DFT code, another code. On our DFT code's structures for 81 cases, VASP's barriers and energies differed from that code's by a mean 0.016 eV in r²SCAN+rVV10 (1.4% of their mean size), by 0.009 eV or less in HSE06-D3(BJ) and RPBE (under 1%), and by 0.031 eV in rev-vdW-DF2 (3%). In the 38 quickest of 64 cases that were repeated whole, r²SCAN+rVV10's values differed by a median 0.013 eV (1%). But three of those searches ended with another path or site, and had values up to fourfold, or 1.5 eV, apart. RPBE has no dispersion term, so can put a state that dispersion binds, as it does a large adsorbed molecule, far too high. The methods' agreement is therefore also counted without it. A value “on a cluster” is a hybrid's on the slab, corrected to the named method on a cluster that is cut from it, and so isn't independent of that hybrid's."}], "members": [{"member": "NCO", "note": "Its first exchange was kept to paired silanols, and so may be at another site than that exchange's own record has. It lies at whichever site of one amorphous patch its own search chose, so a difference from another member can be that of their sites.", "r²SCAN+rVV10": 1.73, "HSE06-D3(BJ)": 1.88, "rev-vdW-DF2": 1.67, "RPBE": 1.73}, {"member": "NMe₂", "note": "Its own record lists a doubt. Its first exchange was kept to paired silanols, and so may be at another site than that exchange's own record has. It lies at whichever site of one amorphous patch its own search chose, so a difference from another member can be that of their sites.", "r²SCAN+rVV10": 1.32, "HSE06-D3(BJ)": 1.44, "rev-vdW-DF2": 1.28, "RPBE": 1.32}, {"member": "OMe", "note": "Its first exchange was kept to paired silanols, and so may be at another site than that exchange's own record has. It lies at whichever site of one amorphous patch its own search chose, so a difference from another member can be that of their sites.", "r²SCAN+rVV10": 1.12, "CCSD(T) on a cluster": 1.37, "HSE06-D3(BJ)": 1.27, "rev-vdW-DF2": 1.08, "RPBE": 1.54, "ωB97M-V on a cluster": 1.34}], "agreement": {"margin": 0.03, "all methods but RPBE and CCSD(T) on a cluster and ωB97M-V on a cluster": {"on_each_member's_sign": {"agree": 3, "disagree": 0}, "on_each_pair's_order": {"agree": 3, "disagree": 0}}, "all methods": {"on_each_member's_sign": {"agree": 3, "disagree": 0}, "on_each_pair's_order": {"agree": 2, "disagree": 1}}, "HSE06-D3(BJ) against r²SCAN+rVV10": {"on_each_member's_sign": {"agree": 3, "disagree": 0}, "on_each_pair's_order": {"agree": 3, "disagree": 0}, "mean_difference": 0.14, "mean_absolute_difference_as_percent_of_the_mean_size": 10.1, "mean_absolute_difference_in_changes_between_members_as_percent_of_their_mean_size": 4.9}, "rev-vdW-DF2 against r²SCAN+rVV10": {"on_each_member's_sign": {"agree": 3, "disagree": 0}, "on_each_pair's_order": {"agree": 3, "disagree": 0}, "mean_difference": -0.0467, "mean_absolute_difference_as_percent_of_the_mean_size": 3.4, "mean_absolute_difference_in_changes_between_members_as_percent_of_their_mean_size": 3.3}, "RPBE against r²SCAN+rVV10": {"on_each_member's_sign": {"agree": 3, "disagree": 0}, "on_each_pair's_order": {"agree": 2, "disagree": 1}, "mean_difference": 0.14, "mean_absolute_difference_as_percent_of_the_mean_size": 10.1, "mean_absolute_difference_in_changes_between_members_as_percent_of_their_mean_size": 68.9}}}, {"quantity": "the reaction energy, in eV", "methods_and_checks": [{"for": ["NCO", "NMe₂"], "about": "Plane-wave PAW DFT on slabs in VASP 6.6.1, with no zero-point terms. A learned potential proposed the structures, r²SCAN+rVV10 converged them, and any other method is a single point on those. This sort of step missed our check against measurements. Against 4 measured apparent activation energies, of silanes with silica's OH and of water with Al–CH₃, with zero-point terms added, r²SCAN+rVV10 was off by 0.27 eV on average (31% of their mean size), and too low in 2. On the same structures the error was 0.26 eV (30%) in HSE06-D3(BJ), 0.28 eV (33%) in rev-vdW-DF2, 0.48 eV (56%) in RPBE. Of 5 differences over 0.3 eV between those cases, r²SCAN+rVV10 had the right sign in 3, and was off by 0.45 eV (55%) on average. One reference was measured in supercritical CO₂, and one is our slope through two measured rates. No barrier of a metal precursor, or on a nitride, was checked. As a rough test of energies, one molecule's ligand exchanges in r²SCAN+rVV10 released this share of a whole cycle's measured heat, which includes the film's condensation: 72% for Al₂O₃. These checks, and any counts of repeated searches, are from calculations in our DFT code, another code. On our DFT code's structures for 81 cases, VASP's barriers and energies differed from that code's by a mean 0.016 eV in r²SCAN+rVV10 (1.4% of their mean size), by 0.009 eV or less in HSE06-D3(BJ) and RPBE (under 1%), and by 0.031 eV in rev-vdW-DF2 (3%). In the 38 quickest of 64 cases that were repeated whole, r²SCAN+rVV10's values differed by a median 0.013 eV (1%). But three of those searches ended with another path or site, and had values up to fourfold, or 1.5 eV, apart. RPBE has no dispersion term, so can put a state that dispersion binds, as it does a large adsorbed molecule, far too high. The methods' agreement is therefore also counted without it."}, {"for": ["OMe"], "about": "Plane-wave PAW DFT on slabs in VASP 6.6.1, with no zero-point terms. A learned potential proposed the structures, r²SCAN+rVV10 converged them, and any other method is a single point on those. This sort of step missed our check against measurements. Against 4 measured apparent activation energies, of silanes with silica's OH and of water with Al–CH₃, with zero-point terms added, r²SCAN+rVV10 was off by 0.27 eV on average (31% of their mean size), and too low in 2. On the same structures the error was 0.26 eV (30%) in HSE06-D3(BJ), 0.28 eV (33%) in rev-vdW-DF2, 0.48 eV (56%) in RPBE. Of 5 differences over 0.3 eV between those cases, r²SCAN+rVV10 had the right sign in 3, and was off by 0.45 eV (55%) on average. One reference was measured in supercritical CO₂, and one is our slope through two measured rates. No barrier of a metal precursor, or on a nitride, was checked. As a rough test of energies, one molecule's ligand exchanges in r²SCAN+rVV10 released this share of a whole cycle's measured heat, which includes the film's condensation: 72% for Al₂O₃. These checks, and any counts of repeated searches, are from calculations in our DFT code, another code. On our DFT code's structures for 81 cases, VASP's barriers and energies differed from that code's by a mean 0.016 eV in r²SCAN+rVV10 (1.4% of their mean size), by 0.009 eV or less in HSE06-D3(BJ) and RPBE (under 1%), and by 0.031 eV in rev-vdW-DF2 (3%). In the 38 quickest of 64 cases that were repeated whole, r²SCAN+rVV10's values differed by a median 0.013 eV (1%). But three of those searches ended with another path or site, and had values up to fourfold, or 1.5 eV, apart. RPBE has no dispersion term, so can put a state that dispersion binds, as it does a large adsorbed molecule, far too high. The methods' agreement is therefore also counted without it. A value “on a cluster” is a hybrid's on the slab, corrected to the named method on a cluster that is cut from it, and so isn't independent of that hybrid's."}], "members": [{"member": "NCO", "note": "Its first exchange was kept to paired silanols, and so may be at another site than that exchange's own record has. It lies at whichever site of one amorphous patch its own search chose, so a difference from another member can be that of their sites.", "r²SCAN+rVV10": 0.49, "HSE06-D3(BJ)": 0.57, "rev-vdW-DF2": 0.45, "RPBE": 0.03}, {"member": "NMe₂", "note": "Its own record lists a doubt. Its first exchange was kept to paired silanols, and so may be at another site than that exchange's own record has. It lies at whichever site of one amorphous patch its own search chose, so a difference from another member can be that of their sites.", "r²SCAN+rVV10": 0.41, "HSE06-D3(BJ)": 0.42, "rev-vdW-DF2": 0.44, "RPBE": -0.34}, {"member": "OMe", "note": "Its first exchange was kept to paired silanols, and so may be at another site than that exchange's own record has. It lies at whichever site of one amorphous patch its own search chose, so a difference from another member can be that of their sites.", "r²SCAN+rVV10": 0.67, "CCSD(T) on a cluster": 0.67, "HSE06-D3(BJ)": 0.69, "rev-vdW-DF2": 0.65, "RPBE": 0.32, "ωB97M-V on a cluster": 0.69}], "agreement": {"margin": 0.03, "all methods but RPBE and CCSD(T) on a cluster and ωB97M-V on a cluster": {"on_each_member's_sign": {"agree": 3, "disagree": 0}, "on_each_pair's_order": {"agree": 2, "disagree": 0, "too_close_to_tell": 1}}, "all methods": {"on_each_member's_sign": {"agree": 1, "disagree": 1, "too_close_to_tell": 1}, "on_each_pair's_order": {"agree": 2, "disagree": 0, "too_close_to_tell": 1}}, "HSE06-D3(BJ) against r²SCAN+rVV10": {"on_each_member's_sign": {"agree": 3, "disagree": 0}, "on_each_pair's_order": {"agree": 3, "disagree": 0}, "mean_difference": 0.0367, "mean_absolute_difference_as_percent_of_the_mean_size": 7.0, "mean_absolute_difference_in_changes_between_members_as_percent_of_their_mean_size": 26.9}, "rev-vdW-DF2 against r²SCAN+rVV10": {"on_each_member's_sign": {"agree": 3, "disagree": 0}, "on_each_pair's_order": {"agree": 2, "disagree": 0, "too_close_to_tell": 1}, "mean_difference": -0.01, "mean_absolute_difference_as_percent_of_the_mean_size": 5.7, "mean_absolute_difference_in_changes_between_members_as_percent_of_their_mean_size": 26.9}, "RPBE against r²SCAN+rVV10": {"on_each_member's_sign": {"agree": 1, "disagree": 1, "too_close_to_tell": 1}, "on_each_pair's_order": {"agree": 3, "disagree": 0}, "mean_difference": -0.52, "mean_absolute_difference_as_percent_of_the_mean_size": 99.4, "mean_absolute_difference_in_changes_between_members_as_percent_of_their_mean_size": 153.8}}}]}